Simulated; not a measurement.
{"material": "amorphous Ti₀.₆Mg₀.₄O₁.₆ on 4H-SiC", "family": "amorphous insulators on GaN and silicon carbide", "design": {"channel": "4H-SiC", "host": "Ti", "guest": "Mg", "share": 0.4, "nitrogen": 0}, "what": "one cell of amorphous Ti₀.₆Mg₀.₄O₁.₆", "formula": "Mg17Ti26O69", "method": "Quenched from the melt with the learned potential PET-MAD, which also gave the vibrations, and relaxed with its cell in r²SCAN (our DFT code). The gap with vibrations is from one snapshot, so its difference from the gap at rest is noisy. A gap is at Γ. It passes over one filled level for every 20 anions, and up to as many empty ones that are spread over fewer than ten atoms. The optical permittivity is from r²SCAN in VASP.", "check_against_measurements": {"summary": "Barriers for holes were compared with 18 photoemission values from three groups, mostly of simple oxides on GaN. A change of insulator within one group's values was 0.63 eV off, against 1.03 eV for predicting no change, but among the metal oxides alone it was hardly better than predicting no change. Barriers for electrons failed the same check (1.6 eV off, no better than no change), and oxynitrides, the interface's own dipole and the other properties are unchecked.", "properties": {"barrier for holes": {"bar": "missed, with an error in a change of 0.63 eV, where 0.5 was allowed and predicting no change gives 1.03", "least_change_taken_as_resolved": "0.65 eV"}}, "failed": {"barrier for electrons": "an error in a change of 1.63 eV, against a bar of 0.50 and 1.60 for predicting no change"}}, "known_limit": "Against 12 measured cases on GaN and SiC, ten of this method's conduction edges were within about 0.8 eV, as often high as low. MgO's was about 3 eV too low, and that of an oxide of Al and Ti 1.5 eV too high. So a change in the barrier for electrons between insulators was no better than predicting none.", "caveats": ["By our own rule, a cell is partly crystallised if its cations' strongest Bragg peak is over half a perfect crystal's. Glassy ones have 0.15 to 0.4 of it, and some lie between.", "The hybrid's gaps of these glasses can miss those of real films by about 2 eV either way. Silica's is 9.9 eV against a measured 8.9 (Afanas'ev and Stesmans, 2000), and MgO's barriers on GaN are 2.3 eV for holes and 0.1 for electrons, against a measured 1.2 and 2.8 (Supardan and colleagues, 2019)."], "quench_ps": 14.7, "partly_crystallised": false, "density_g_cm3": 3.446, "optical_permittivity_zz": 4.139, "gap_ev": {"r2scan": 3.397, "hse06": 4.631, "dielectric_dependent_pbe0": 5.317, "dielectric_dependent_pbe0_with_vibrations": 5.147}, "cations": {"Mg": {"anions_around": 5.235, "median_bond_angstrom": 2.059}, "Ti": {"anions_around": 5.346, "median_bond_angstrom": 1.92}}, "largest_force_left_ev_angstrom": 0.031, "structure_from_learned_potential": {"lattice_angstrom": [[10.99, 0.0, 0.0], [0.0, 10.99, 0.0], [0.0, 0.0, 10.99]], "sites_fractional": [["O", 0.6813, 0.3009, 0.6361], ["O", 0.5412, 0.4757, 0.5467], ["O", 0.7925, 0.191, 0.4218], ["O", 0.2798, 0.7778, 0.2823], ["Ti", 0.6425, 0.5825, 0.1999], ["Ti", 0.8129, 0.0384, 0.5297], ["Mg", 0.5903, 0.6288, 0.9019], ["Ti", 0.8849, 0.7007, 0.2096], ["O", 0.2645, 0.1116, 0.9093], ["O", 0.8618, 0.6496, 0.5692], ["O", 0.9546, 0.651, 0.8079], ["Ti", 0.7648, 0.432, 0.998], ["O", 0.2173, 0.9605, 0.471], ["O", 0.7071, 0.0568, 0.6924], ["O", 0.9711, 0.561, 0.2959], ["Ti", 0.0982, 0.138, 0.8337], ["Mg", 0.8631, 0.1653, 0.0042], ["O", 0.35, 0.9108, 0.0937], ["O", 0.0031, 0.798, 0.258], ["Mg", 0.9793, 0.8025, 0.5563], ["O", 0.0125, 0.8398, 0.925], ["Mg", 0.3718, 0.2603, 0.8877], ["O", 0.8243, 0.4371, 0.4628], ["Ti", 0.516, 0.7196, 0.6542], ["O", 0.2982, 0.4094, 0.9543], ["O", 0.2329, 0.2678, 0.1439], ["Mg", 0.0675, 0.0788, 0.552], ["O", 0.7462, 0.6828, 0.3145], ["O", 0.5643, 0.706, 0.4857], ["O", 0.7588, 0.2943, 0.1389], ["O", 0.1245, 0.0327, 0.7144], ["O", 0.5419, 0.8727, 0.684], ["O", 0.1207, 0.2927, 0.7742], ["Mg", 0.5833, 0.3366, 0.1675], ["O", 0.3464, 0.6145, 0.0805], ["O", 0.9533, 0.9742, 0.4548], ["O", 0.7659, 0.5764, 0.9071], ["O", 0.3206, 0.5781, 0.4081], ["O", 0.4377, 0.6511, 0.8023], ["Ti", 0.8428, 0.2358, 0.2692], ["Ti", 0.1239, 0.7493, 0.8327], ["Ti", 0.8301, 0.3147, 0.5822], ["O", 0.2661, 0.8507, 0.8443], ["Ti", 0.884, 0.7402, 0.9499], ["O", 0.8038, 0.5262, 0.1499], ["O", 0.7163, 0.2942, 0.9134], ["O", 0.5659, 0.1915, 0.2696], ["O", 0.0758, 0.6815, 0.4607], ["Ti", 0.2977, 0.4512, 0.1143], ["O", 0.353, 0.7478, 0.5762], ["Ti", 0.3463, 0.9675, 0.9355], ["Mg", 0.0349, 0.4508, 0.8322], ["Ti", 0.5584, 0.0473, 0.341], ["O", 0.9261, 0.091, 0.8463], ["O", 0.4567, 0.4051, 0.7897], ["O", 0.3667, 0.1011, 0.3346], ["O", 0.7652, 0.8332, 0.8711], ["Ti", 0.0963, 0.186, 0.1642], ["Mg", 0.2104, 0.6241, 0.5627], ["O", 0.8007, 0.7927, 0.0971], ["Ti", 0.8166, 0.9777, 0.7933], ["Ti", 0.9894, 0.4794, 0.1414], ["O", 0.1705, 0.5922, 0.8676], ["Mg", 0.3926, 0.2047, 0.1913], ["O", 0.493, 0.2231, 0.0297], ["O", 0.3577, 0.0446, 0.6509], ["O", 0.9038, 0.1014, 0.1988], ["Ti", 0.3377, 0.1351, 0.5072], ["O", 0.5127, 0.1864, 0.7724], ["O", 0.5278, 0.1079, 0.5187], ["O", 0.0486, 0.1701, 0.0126], ["Ti", 0.5301, 0.0434, 0.6701], ["Mg", 0.4359, 0.4369, 0.4], ["O", 0.6087, 0.9485, 0.2172], ["O", 0.879, 0.4341, 0.7127], ["Mg", 0.6844, 0.5614, 0.4657], ["O", 0.1223, 0.7686, 0.6706], ["O", 0.61, 0.472, 0.3083], ["O", 0.6563, 0.6336, 0.711], ["Ti", 0.4032, 0.7236, 0.4121], ["Mg", 0.1935, 0.3436, 0.6083], ["Ti", 0.9667, 0.545, 0.4673], ["Mg", 0.1387, 0.6649, 0.2918], ["Mg", 0.2509, 0.8994, 0.6541], ["Mg", 0.633, 0.8179, 0.3498], ["O", 0.4443, 0.8978, 0.381], ["O", 0.4098, 0.3882, 0.2222], ["O", 0.7223, 0.056, 0.9691], ["Ti", 0.2769, 0.9481, 0.3214], ["Mg", 0.6566, 0.9013, 0.042], ["O", 0.1473, 0.0368, 0.2378], ["O", 0.6015, 0.4886, 0.0568], ["Ti", 0.8211, 0.5893, 0.7257], ["O", 0.978, 0.6391, 0.0694], ["O", 0.1531, 0.5072, 0.1746], ["O", 0.9188, 0.1747, 0.6027], ["O", 0.9413, 0.4086, 0.9905], ["Mg", 0.9858, 0.967, 0.2814], ["Ti", 0.6021, 0.1624, 0.9201], ["O", 0.9923, 0.317, 0.2331], ["O", 0.2674, 0.4968, 0.6724], ["O", 0.6968, 0.9646, 0.4381], ["Ti", 0.3287, 0.5258, 0.8178], ["O", 0.1865, 0.1979, 0.5065], ["O", 0.3849, 0.3006, 0.5422], ["Ti", 0.5195, 0.3498, 0.645], ["Ti", 0.4165, 0.7526, 0.1277], ["O", 0.8793, 0.9158, 0.6555], ["O", 0.5512, 0.7498, 0.032], ["O", 0.0722, 0.4499, 0.5348], ["O", 0.5036, 0.9968, 0.9027], ["O", 0.5108, 0.6932, 0.2598]]}, "structure_after_r2scan": {"lattice_angstrom": [[11.124, 0.182, 0.1], [0.182, 10.951, 0.03], [0.1, 0.03, 10.928]], "sites_fractional": [["O", 0.6831, 0.3029, 0.6331], ["O", 0.5329, 0.4756, 0.5462], ["O", 0.7944, 0.1924, 0.4175], ["O", 0.2802, 0.781, 0.2862], ["Ti", 0.6461, 0.5796, 0.2015], ["Ti", 0.8148, 0.0406, 0.5263], ["Mg", 0.5875, 0.6234, 0.9036], ["Ti", 0.8828, 0.7003, 0.2118], ["O", 0.2668, 0.1138, 0.9068], ["O", 0.8699, 0.6554, 0.5767], ["O", 0.9591, 0.6456, 0.8117], ["Ti", 0.7709, 0.4319, 0.9962], ["O", 0.2205, 0.962, 0.4741], ["O", 0.708, 0.0543, 0.6882], ["O", 0.967, 0.5586, 0.2974], ["Ti", 0.0973, 0.1411, 0.8354], ["Mg", 0.8669, 0.1494, 0.0124], ["O", 0.3486, 0.9165, 0.0974], ["O", 0.9991, 0.7939, 0.2605], ["Mg", 0.9845, 0.8008, 0.5573], ["O", 0.0069, 0.8414, 0.9266], ["Mg", 0.3705, 0.2593, 0.8873], ["O", 0.8183, 0.445, 0.4693], ["Ti", 0.5168, 0.716, 0.6545], ["O", 0.2978, 0.4121, 0.9544], ["O", 0.2349, 0.2658, 0.1419], ["Mg", 0.069, 0.0795, 0.5511], ["O", 0.7442, 0.6771, 0.3167], ["O", 0.5653, 0.7045, 0.4852], ["O", 0.7591, 0.2892, 0.1312], ["O", 0.1261, 0.0356, 0.7155], ["O", 0.5452, 0.8678, 0.6861], ["O", 0.1174, 0.296, 0.7773], ["Mg", 0.5825, 0.3373, 0.162], ["O", 0.3461, 0.617, 0.0857], ["O", 0.9584, 0.9745, 0.4546], ["O", 0.7672, 0.5832, 0.9116], ["O", 0.3226, 0.5827, 0.4088], ["O", 0.4366, 0.6435, 0.8005], ["Ti", 0.8421, 0.2316, 0.2642], ["Ti", 0.1256, 0.7569, 0.8361], ["Ti", 0.8339, 0.3213, 0.5877], ["O", 0.2659, 0.8537, 0.8474], ["Ti", 0.8821, 0.7388, 0.949], ["O", 0.8055, 0.5171, 0.1525], ["O", 0.7102, 0.3037, 0.9071], ["O", 0.5663, 0.1924, 0.2675], ["O", 0.079, 0.6704, 0.4638], ["Ti", 0.2973, 0.4563, 0.1145], ["O", 0.3568, 0.75, 0.579], ["Ti", 0.3488, 0.9689, 0.9355], ["Mg", 0.0357, 0.4596, 0.8324], ["Ti", 0.5607, 0.0481, 0.3394], ["O", 0.9264, 0.0949, 0.8466], ["O", 0.4428, 0.3979, 0.7794], ["O", 0.3688, 0.1017, 0.3336], ["O", 0.7681, 0.8368, 0.8684], ["Ti", 0.102, 0.1861, 0.1638], ["Mg", 0.2173, 0.6363, 0.5652], ["O", 0.7927, 0.7865, 0.097], ["Ti", 0.8208, 0.9815, 0.7925], ["Ti", 0.9892, 0.4776, 0.1426], ["O", 0.1754, 0.6026, 0.8782], ["Mg", 0.3953, 0.206, 0.1896], ["O", 0.4944, 0.2283, 0.0267], ["O", 0.3617, 0.0432, 0.653], ["O", 0.8998, 0.0937, 0.1946], ["Ti", 0.3399, 0.1344, 0.5079], ["O", 0.5163, 0.1857, 0.7698], ["O", 0.5286, 0.107, 0.5194], ["O", 0.0514, 0.1626, 0.0141], ["Ti", 0.532, 0.0394, 0.6723], ["Mg", 0.4327, 0.4355, 0.3982], ["O", 0.6056, 0.9472, 0.214], ["O", 0.8749, 0.4346, 0.7198], ["Mg", 0.6744, 0.5533, 0.4638], ["O", 0.1264, 0.7735, 0.6714], ["O", 0.6082, 0.4673, 0.3076], ["O", 0.6562, 0.6278, 0.7118], ["Ti", 0.4068, 0.7254, 0.4118], ["Mg", 0.1888, 0.3453, 0.6097], ["Ti", 0.9639, 0.5425, 0.4697], ["Mg", 0.1417, 0.6637, 0.2935], ["Mg", 0.2534, 0.9033, 0.6576], ["Mg", 0.6342, 0.8175, 0.3502], ["O", 0.4457, 0.8964, 0.3815], ["O", 0.4079, 0.3882, 0.2207], ["O", 0.7218, 0.0583, 0.9656], ["Ti", 0.2799, 0.9506, 0.3225], ["Mg", 0.6508, 0.9025, 0.0335], ["O", 0.1463, 0.038, 0.2438], ["O", 0.6044, 0.4931, 0.0564], ["Ti", 0.822, 0.593, 0.7282], ["O", 0.9749, 0.6374, 0.0715], ["O", 0.1509, 0.5073, 0.1771], ["O", 0.9165, 0.1738, 0.5996], ["O", 0.9447, 0.4094, 0.9894], ["Mg", 0.9888, 0.9647, 0.2806], ["Ti", 0.607, 0.1713, 0.9155], ["O", 0.9906, 0.311, 0.2313], ["O", 0.2495, 0.5, 0.6742], ["O", 0.702, 0.9662, 0.4321], ["Ti", 0.3239, 0.5257, 0.8157], ["O", 0.1896, 0.1979, 0.5122], ["O", 0.385, 0.3008, 0.5354], ["Ti", 0.518, 0.3431, 0.6383], ["Ti", 0.4166, 0.7554, 0.1266], ["O", 0.8858, 0.9183, 0.6553], ["O", 0.5435, 0.7554, 0.0222], ["O", 0.0512, 0.4273, 0.5339], ["O", 0.5037, 0.9971, 0.9018], ["O", 0.514, 0.6944, 0.2564]]}, "run_times": ["r²SCAN and HSE06 on the channel's crystal in our DFT code (8 atoms): 8 s on 16 vCPUs (Intel Xeon).", "melt, quench and vibrations of the glass with PET-MAD, 6 runs (112 atoms): 1,407 to 3,600 s each on 4 vCPUs (AMD EPYC, Intel Xeon).", "r²SCAN relaxation of the glass in our DFT code, 6 runs (112 atoms): 219 to 742 s each on 16 vCPUs (AMD EPYC, Intel Xeon).", "levels of the glass in our DFT code, once with HSE06 and twice with dielectric-dependent PBE0, 6 runs (112 atoms): 302 to 437 s each on 16 vCPUs (AMD EPYC).", "melt and quench of the insulator on the channel with PET-MAD, 10 runs (284 atoms): 1,394 to 3,606 s each on 16 vCPUs (AMD EPYC).", "r²SCAN relaxation of the stack in our DFT code, 10 runs (380 atoms): 196 to 665 s each on 16 vCPUs (AMD EPYC, Intel Xeon)."]}